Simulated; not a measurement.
{"formula": "FePd5Al2", "space_group": "Pbam", "property": "relaxed structure and formation energy", "method": {"name": "r²SCAN", "program": "dft", "known_error": "On magnetic metals in our tests, it missed measured formation enthalpies by 0.08 eV per atom and volumes by 2% on average. Its competing phases and elements may have used any of our builds. Put on one zero, their energies agreed within 0.13 meV per atom in nine of ten, but about one magnetic run in fifty ended in another state."}, "notes": ["A learned potential took the relaxation's first steps, and DFT finished it. No distortion of lower symmetry was looked for, except any that an order of spins or orbitals brings, so the crystal may be unstable against one.", "The hull is built from a list of measured and predicted phases of these elements, in the same method. Most of those were relaxed by a learned potential and then loosely by DFT, which in a few left the potential's cell as it was.", "In our tests the cohesive energies of 22 transition metals missed by 0.4 eV per atom on average, and a compound carries its elements' errors in proportion.", "The states at the Fermi level are averaged over about 0.1 eV.", "A label such as Pd1 counts that element's sites, in the structure's order.", "The formation energy is relative to ferromagnetic bcc Fe, fcc Pd (ferromagnetic in r²SCAN, unlike the real metal; the moments lower that metal by about 10 meV per Pd atom) and fcc Al.", "Our list of phases has no other structure of this formula, so none was compared.", "r²SCAN puts the magnetic metals Cr, Fe and Co too low in energy beside many of their compounds, so one that has been made can seem unstable, most of all where that element is among its competing phases. In our tests, the formation energies of CoSb, Co₂P, Zr₂Co, HfCo₂, FeGe, FeSi and Cr₃Si lay about 0.1 to 0.2 eV per atom above measured ones, but those of Pt's alloys with Cr or Fe (CrPt₃, FePt, FePt₃ and Fe₃Pt) lay about as far below.", "r²SCAN can give a metal moments that are too large, or that the real one lacks, and can choose the wrong order."], "values": {"formation_energy_eV_per_atom": -0.606, "energy_above_hull_meV_per_atom": 46, "cohesive_energy_eV_per_atom": 4.65, "band_gap_eV": 0.0, "states_at_fermi_level_per_eV_per_atom": 0.36, "unenhanced_sommerfeld_coefficient_mJ_per_K2_per_mol_of_atoms": 0.85, "density_g_per_cm3": 9.34, "volume_Å3_per_atom": 14.27, "magnetic_order": "ferromagnetic", "kind_of_order_is_decided_in_this_method": true, "net_moment_μB_per_formula_unit": 3.68, "dimensions_of_bonding": 3, "is_polar": false, "nearest_neighbours_Å": {"Fe–Pd": 2.55, "Pd–Al": 2.6}, "neighbours": {"Fe": "8 Pd (6 at 2.55 and 2 at 2.69 Å) and 4 Al at 3.02 Å [distorted cuboctahedron]", "Pd1": "4 Al at 2.66 Å, 2 Fe at 2.69 Å and 6 Pd at 2.83 Å [cuboctahedron]", "Pd2": "1 Fe at 2.55 Å, 4 Al (2 at 2.60 and 2 at 2.78 Å) and 7 Pd (2 at 2.71, 3 at 2.83 and 2 at 2.84 Å) [cuboctahedron]", "Pd3": "2 Fe at 2.55 Å, 4 Al at 2.61 to 2.80 Å and 6 Pd (4 at 2.83 and 2 at 2.84 Å)", "Al": "10 Pd at 2.60 to 2.80 Å and 2 Fe at 3.02 Å [cuboctahedron]"}, "shortest_distances_of_other_pairs_Å": {"Al–Al": 3.51}, "lowest_mixture_of_other_formulas": [{"formula": "Pd2Al", "space_group": "Pnma", "share_of_atoms": 0.75, "formation_energy_eV_per_atom": -0.828, "structure_is_from": "the Materials Project"}, {"formula": "FePd2", "space_group": "I4/mmm", "share_of_atoms": 0.15, "formation_energy_eV_per_atom": -0.161, "structure_is_from": "Alexandria"}, {"formula": "Fe3Pd", "space_group": "P4/nmm", "share_of_atoms": 0.1, "formation_energy_eV_per_atom": -0.07, "structure_is_from": "our own calculations"}], "energy_above_that_mixture_meV_per_atom": 46}, "structure": {"cell": {"a": 5.38, "b": 10.604, "c": 4.001}, "sites": [["Fe", "2a", 0, 0, 0], ["Pd", "2c", 0, 0.5, 0], ["Pd", "4g", 0.0806, 0.2366, 0], ["Pd", "4h", 0.1976, 0.8897, 0.5], ["Al", "4h", 0.1802, 0.6382, 0.5]], "relaxed_in": "r²SCAN", "before_relaxation": {"source": "a calculated one from the Alexandria database", "space_group": "Pbam", "cell": {"a": 5.426, "b": 10.722, "c": 4.014}, "sites": [["Fe", "2a", 0, 0, 0], ["Pd", "2c", 0, 0.5, 0], ["Pd", "4g", 0.0748, 0.2372, 0], ["Pd", "4h", 0.2002, 0.8895, 0.5], ["Al", "4h", 0.1847, 0.6378, 0.5]]}}, "run_times": {"relaxation_and_ground_state": ["The learned potential PET-OMat, first guess at the structure, which DFT may not use (16 atoms): 8 s on 4 vCPUs (AMD EPYC).", "r²SCAN single point, 2 runs (16 atoms): 20 s (140 k-points, light settings) and 29 s (48 k-points, spin-polarised) on 4 vCPUs (Intel Xeon).", "r²SCAN single point, 15 runs (spin-polarised): from 7 s (16 atoms, 140 k-points, light settings) to 2.2 min (32 atoms, 192 k-points) on 16 vCPUs, summing to 11 min.", "r²SCAN relaxation, 3 runs (spin-polarised, 5 steps): from 36 s (16 atoms, 180 k-points) to 4.1 min (32 atoms, 192 k-points) on 16 vCPUs (Intel Xeon), summing to 5.3 min.", "r²SCAN single point with band energies (16 atoms, 384 k-points, bands at 183 k-points, spin-polarised): 1.7 min on 16 vCPUs (Intel Xeon).", "Together these used 5.0 vCPU-hours."]}}